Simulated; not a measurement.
{"formula": "CaMg2Ga6", "space_group": "P6/mmm", "property": "relaxed structure and formation energy", "method": {"name": "r²SCAN", "program": "dft", "known_error": "On alloys and other crystals with few anions or none in our tests, it missed measured formation enthalpies by 0.05 eV per atom and volumes by 1.5% on average. Its competing phases and elements may have used any of our builds. Put on one zero, their energies agreed within 0.13 meV per atom in nine of ten, but about one magnetic run in fifty ended in another state."}, "notes": ["DFT took every step of the relaxation. No distortion of lower symmetry was looked for, except any that an order of spins or orbitals brings, so the crystal may be unstable against one.", "The hull is built from a list of measured and predicted phases of these elements, in the same method. Most of those were relaxed by a learned potential and then loosely by DFT, which in a few left the potential's cell as it was.", "The states at the Fermi level are averaged over about 0.1 eV.", "The formation energy is relative to fcc Ca, hcp Mg and α-Ga.", "Our list of phases has no other structure of this formula, so none was compared."], "caution": "Some of these results are doubtful; see the notes after them.", "structure": {"cell": {"a": 7.498, "c": 3.638}, "sites": [["Ca", "1a", 0, 0, 0], ["Mg", "2c", "1/3", "2/3", 0], ["Ga", "6k", 0.3373, 0, 0.5]], "relaxed_in": "r²SCAN", "before_relaxation": {"source": "a calculated one from the Alexandria database", "space_group": "P6/mmm", "cell": {"a": 7.803, "c": 3.396}, "sites": [["Ca", "1a", 0, 0, 0], ["Mg", "2c", "1/3", "2/3", 0], ["Ga", "6k", 0.3381, 0, 0.5]]}}, "values": {"formation_energy_eV_per_atom": -0.228, "energy_above_hull_meV_per_atom": 86, "cohesive_energy_eV_per_atom": 2.73, "band_gap_eV": 0.0, "states_at_fermi_level_per_eV_per_atom": 0.34, "unenhanced_sommerfeld_coefficient_mJ_per_K2_per_mol_of_atoms": 0.81, "density_g_per_cm3": 4.75, "volume_Å3_per_atom": 19.68, "magnetic_order": "none", "dimensions_of_bonding": 3, "is_polar": false, "nearest_neighbours_Å": {"Ga–Ga": 2.44, "Mg–Ga": 3.08, "Ca–Ga": 3.12}, "neighbours": {"Ca": "12 Ga at 3.12 Å and 2 Ca at 3.64 Å", "Mg": "12 Ga at 3.08 Å and 2 Mg at 3.64 Å", "Ga": "3 Ga (1 at 2.44 and 2 at 2.53 Å), 4 Mg at 3.08 Å and 2 Ca at 3.12 Å"}, "lowest_mixture_of_other_formulas": [{"formula": "CaMgGa4", "space_group": "P-6m2", "share_of_atoms": 0.667, "formation_energy_eV_per_atom": -0.396, "structure_is_from": "OQMD"}, {"formula": "MgGa2", "space_group": "P6_3/mmc", "share_of_atoms": 0.333, "formation_energy_eV_per_atom": -0.149, "structure_is_from": "the Materials Project"}], "energy_above_that_mixture_meV_per_atom": 86, "lower_form_from_a_second_start": {"space_group": "P6/mmm", "cell": {"a": 7.297, "c": 4.002}, "sites": [["Ca", "1a", 0, 0, 0], ["Mg", "2c", "1/3", "2/3", 0], ["Ga", "6k", 0.3365, 0, 0.5]]}}, "notes_on_the_results": {"notes": ["Started from a learned potential's guess instead, DFT relaxes the crystal into another form, with space group P6/mmm and 20.50 Å³ per atom, which is 5 meV per atom lower.", "Neighbours in that form: Ca has 12 Ga at 3.17 Å. Mg has 12 Ga at 3.14 Å. Ga has 3 Ga (1 at 2.39 and 2 at 2.46 Å), 4 Mg at 3.14 Å and 2 Ca at 3.17 Å.", "The other values and the later notes are of the crystal, and not of that form.", "No moments survive from a start with parallel spins."]}, "run_times": {"relaxation_and_ground_state": ["The learned potential PET-MAD, first guess at the structure, which DFT may not use (9 atoms): 9 s on 4 vCPUs (Intel Xeon).", "r²SCAN single point, 7 runs (9 atoms): from 10 s (250 k-points, light settings) to 32 s (225 k-points, spin-polarised, light settings) on 4 vCPUs (Intel Xeon), summing to 2.1 min.", "r²SCAN relaxation, 3 runs (9 atoms): from 19 s (128 k-points, 5 steps) to 27 s (250 k-points, 6 steps) on 4 vCPUs (Intel Xeon), summing to 69 s.", "r²SCAN relaxation, 2 runs (9 atoms): 8 s (637 k-points, 4 steps) and 14 s (686 k-points, 6 steps) on 16 vCPUs.", "r²SCAN single point with band energies (9 atoms, 297 k-points, bands at 132 k-points): 6 s on 16 vCPUs (AMD EPYC).", "Together these used 21 vCPU-minutes."]}}